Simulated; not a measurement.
{"series": "Reduction of M(VI) with only water's ligands, at a net charge of −2, to M(V), with a proton for each electron", "what_changes": "the element M", "about": "These values are gathered from the members' own records, and the series may have further members that aren't given here. A pair of members is compared in the methods that have both. The methods disagree on it if two put it in opposite orders, each by more than any stated margin, and it's otherwise too close to tell if one is within that margin. Signs are counted likewise. A percentage is null where the mean size is within the margin. Agreement between methods doesn't show that they're right.", "quantities": [{"quantity": "standard potential against the hydrogen electrode, in V, with 12 outer waters", "methods_and_checks": ["Single points in def2-TZVPD and SMD water, with any CCSD(T) in a local approximation (DLPNO) and near its basis limit, on B3LYP-D4's structures and vibrations of the lowest forms that a learned potential proposed, at 25 °C. Any CCSD(T) has ωB97M-V's outer waters. All methods share their arrangements, which scatter by about 6 kJ/mol a solute, so small differences between members may be chance. Against 76 potentials that were measured, or follow from measured constants, ωB97M-V's values with 12 outer waters were 0.20 V off on average (34% of their mean size), with a mean error of +0.12. The other methods' average misses were: PBE0-D3(BJ) 0.19, r²SCAN-D4 0.31, CCSD(T) 0.08 (on 12). Between like-charged cases that differ only in the ion or the ligand, the 104 changes were off by 35% of their measured mean size, and 96% of the 83 of 0.2 V or more had the right sign. Within one oxidation state, the 46 changes were off by 14% of their measured mean size, and 100% of the 35 of 0.2 V or more had the right sign. The check of ωB97M-V, whose marks were 0.3 V, 50% and 85%, was passed."], "members": [{"member": "Mo", "note": "[MoO₄]²⁻ + 2 H₂O + H⁺ + e⁻ ⇌ [MoO(OH)₅]²⁻.", "ωB97M-V": -0.42, "PBE0-D3(BJ)": -0.83, "r²SCAN-D4": -0.97}, {"member": "W", "note": "[WO₄]²⁻ + 2 H₂O + H⁺ + e⁻ ⇌ [WO(OH)₅]²⁻.", "ωB97M-V": -0.81, "PBE0-D3(BJ)": -1.17, "r²SCAN-D4": -1.25}], "agreement": {"margin": 0.05, "all methods": {"on_each_member's_sign": {"agree": 2, "disagree": 0}, "on_each_pair's_order": {"agree": 1, "disagree": 0}}, "PBE0-D3(BJ) against ωB97M-V": {"on_each_member's_sign": {"agree": 2, "disagree": 0}, "on_each_pair's_order": {"agree": 1, "disagree": 0}, "mean_difference": -0.385, "mean_absolute_difference_as_percent_of_the_mean_size": 62.6, "mean_absolute_difference_in_changes_between_members_as_percent_of_their_mean_size": 12.8}, "r²SCAN-D4 against ωB97M-V": {"on_each_member's_sign": {"agree": 2, "disagree": 0}, "on_each_pair's_order": {"agree": 1, "disagree": 0}, "mean_difference": -0.495, "mean_absolute_difference_as_percent_of_the_mean_size": 80.5, "mean_absolute_difference_in_changes_between_members_as_percent_of_their_mean_size": 28.2}}}, {"quantity": "standard potential against the hydrogen electrode, in V, with no outer waters", "methods_and_checks": ["Single points in def2-TZVPD and SMD water, with any CCSD(T) in a local approximation (DLPNO) and near its basis limit, on B3LYP-D4's structures and vibrations of the lowest forms that a learned potential proposed, at 25 °C. Each species' form was chosen by ωB97M-V, allowing for outer waters, and so needn't be its lowest without them, or in another method. Against 76 potentials that were measured, or follow from measured constants, ωB97M-V's values with no outer waters were 0.47 V off on average (83% of their mean size), with a mean error of +0.43. The other methods' average misses were: PBE0-D3(BJ) 0.36, r²SCAN-D4 0.27, LC-ωPBE-D3(BJ) 0.44, CCSD(T) 0.29 (on 12). Between like-charged cases that differ only in the ion or the ligand, the 104 changes were off by 29% of their measured mean size, and 99% of the 83 of 0.2 V or more had the right sign. Within one oxidation state, the 46 changes were off by 18% of their measured mean size, and 100% of the 35 of 0.2 V or more had the right sign. The check of ωB97M-V, whose marks were 0.3 V, 50% and 85%, was missed."], "members": [{"member": "Mo", "note": "[MoO₄]²⁻ + 2 H₂O + H⁺ + e⁻ ⇌ [MoO(OH)₅]²⁻.", "ωB97M-V": -0.81, "PBE0-D3(BJ)": -1.11, "r²SCAN-D4": -1.3, "LC-ωPBE-D3(BJ)": -0.8}, {"member": "W", "note": "[WO₄]²⁻ + 2 H₂O + H⁺ + e⁻ ⇌ [WO(OH)₅]²⁻.", "ωB97M-V": -1.07, "PBE0-D3(BJ)": -1.33, "r²SCAN-D4": -1.47, "LC-ωPBE-D3(BJ)": -1.05}], "agreement": {"margin": 0.05, "all methods": {"on_each_member's_sign": {"agree": 2, "disagree": 0}, "on_each_pair's_order": {"agree": 1, "disagree": 0}}, "PBE0-D3(BJ) against ωB97M-V": {"on_each_member's_sign": {"agree": 2, "disagree": 0}, "on_each_pair's_order": {"agree": 1, "disagree": 0}, "mean_difference": -0.28, "mean_absolute_difference_as_percent_of_the_mean_size": 29.8, "mean_absolute_difference_in_changes_between_members_as_percent_of_their_mean_size": 15.4}, "r²SCAN-D4 against ωB97M-V": {"on_each_member's_sign": {"agree": 2, "disagree": 0}, "on_each_pair's_order": {"agree": 1, "disagree": 0}, "mean_difference": -0.445, "mean_absolute_difference_as_percent_of_the_mean_size": 47.3, "mean_absolute_difference_in_changes_between_members_as_percent_of_their_mean_size": 34.6}, "LC-ωPBE-D3(BJ) against ωB97M-V": {"on_each_member's_sign": {"agree": 2, "disagree": 0}, "on_each_pair's_order": {"agree": 1, "disagree": 0}, "mean_difference": 0.015, "mean_absolute_difference_as_percent_of_the_mean_size": 1.6, "mean_absolute_difference_in_changes_between_members_as_percent_of_their_mean_size": 3.8}}}]}